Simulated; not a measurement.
{"property": "capture of carriers at a defect's level", "host": "germanium", "formula": "Ge", "space_group": "Fd-3m", "defect": "Ga on a site of Ge next to S on a site of Ge", "symbol": "Ga_Ge–S_Ge", "level": "(+1/0)", "series": ["Capture at the levels of Ga_Ge–S_Ge in germanium", "Capture at the (+1/0) level of Ga_Ge in germanium, alone and with a neighbouring defect", "Capture at the (+1/0) level of S_Ge in germanium, alone and with a neighbouring defect"], "method": "Every value is calculated by DFT, and not measured, in our plane-wave PAW DFT code. Each is under its method's name: the screened hybrid HSE06; DD-r²SCAN, which is r²SCAN with a share of 1/ε∞ = 0.065 of unscreened exact exchange; the middle-range hybrid HISS; or plain r²SCAN, whose gap is too narrow. The cell has 216 sites, on the measured lattice (at 298 K, doi:10.1107/S0021889875010965), with a shifted 2×2×2 k-mesh and smooth cutoffs centred on 360 eV (HSE06 and HISS) and 390 eV (DD-r²SCAN and r²SCAN). The defect's runs and the band edges take large frozen cores for Ge. Each charge's start came from a search of many sites, shapes and spins in r²SCAN and HSE06, on an earlier build. HSE06 relaxed those starts. To find two states that a downhill path joins, one charge's structure is then given the other charge and relaxed. Each method relaxed both states at those spins, and followed each along the line through the minima, with closed shells kept unpolarised. Lower electronic states were searched for at both minima's structures, and not at the other points. The points take a looser SCF tolerance than the default, which moved a test's energy by under 0.2 meV. Where the carrier leaves its orbital on the defect, the difference of the two curves is extended as a straight line. Levels have Kumagai and Oba's correction (Phys. Rev. B 89, 195205), and count from that method's own band edges. Cross-sections follow Alkauskas, Yan and Van de Walle (Phys. Rev. B 90, 075202), on each method's anharmonic curves. All take HSE06's electron–phonon coupling with the bands within 26 meV of the edge, uncorrected for the cell's charge, and a point charge's Sommerfeld factor at HSE06's harmonic mean mass. That analysis is by our own code. There is no spin–orbit coupling, dispersion term, vibrational entropy or narrowing of the gap by vibrations.", "lab_check": {"result": "This kind missed most of the marks that were set before it was compared with measurements. Only its levels passed. The figures are HSE06's, mostly for Si, Ge and GaN, and no gate oxide or silicon nitride was checked.", "levels": "Passed in HSE06 and DD-r²SCAN, and missed in the other two. 55 of 57 were found, and missed by 0.13 eV on average (10% of the gap), and by up to 0.67. DD-r²SCAN's missed by 0.13, HISS's by 0.18 and r²SCAN's by 0.28. Differences within a host missed by 0.14 eV, which is 90% of their mean size, though those over 0.2 eV had the right sign in 93% of pairs. The only three in oxides (Ga₂O₃ and ZnO) were all about 0.4 eV too shallow (34 to 71% of their depth). HSE06's gaps of GaN and AlN are 8% too narrow, and the other hybrids' 5 to 16% too wide. Oxides' gaps may be further off.", "relaxation_energies": "Missed. 20 were too large by 0.17 eV on average (53% of the measured mean), as an offset and not a factor, and the other hybrids' were larger still. In GaN about 0.07 eV of that comes from how the measured ones are defined. Changes within a host were good to 28%, and those over 0.1 eV had the right sign in 96% of pairs. Ten phonon energies were 37% too low, largely as they leave out the ions beyond the cell.", "light": "Missed. All 16 energies were too low, by 0.45 eV on average (17%; DD-r²SCAN's missed by 12% and HISS's by 11%) and by up to 1.3 in ZnO, though changes over 0.2 eV within a host all had the right sign. Ten widths in GaN were within 11% on average, but their order was unreliable.", "cross_sections": "Missed badly. 30 of 44 got a value. The 16 that release under three times their relaxation energy were off by a median factor of 10, and by up to 10⁵. The other 14 were off by a median factor of about 6,000, and by up to 10¹⁰ or more, nearly all too low, as were all 7 at attractive centres.", "barriers": "Missed. The cross-sections' own had a value for only 11, which missed by 0.02 eV on average, or as much as their size. Of the 16 classical barriers on the curves, 8 were under 0.1 eV, and the rest were 0.12 to 2.3 eV. So a high barrier or a small cross-section here doesn't show that the real capture is slow."}, "known_error": "A random sample, of 69 levels of 25 defects, was repeated in HSE06 in a cell about twice as large, at one k-point. In gaps over 2 eV the levels moved by 0.3% of the gap on average, the relaxation energies by 1.5% of their mean and the barriers by 5% of theirs. In narrower gaps those were 1.3%, 7% and 27%, the last mostly in a few cases. Cross-sections typically moved under twofold, but at worst by over 10⁵ (in Ge). By the later, fuller set of those repeats, about one in nine distances between the minima, and one in seven Huang–Rhys factors, moved by 10% or more. Searching 26 crossings in all coordinates changed their barriers by about 20% of their mean, and lowered 5 by over 0.1 eV. In a small cell, VASP's HSE06 repeated 172 sums of the two relaxation energies to 0.3% of their mean in the wider gaps, and to 0.5% in the narrower. In one more it ended in another electronic state, and was 55% higher. A barrier that rests on an extended curve is rough. Searching 61 defects again, with three times the random moves, found a lower state at 7 of their 183 stable charges (4%).", "definitions": "Q is the mass-weighted distance along the straight line from the higher charge's minimum (x = 0) to the lower's (x = 1). A charge's relaxation energy is its energy at the other's structure above its own minimum. Its phonon energy is from the cell's curvature along Q about that minimum, and its Huang–Rhys factor counts the phonons in its relaxation. A barrier on the curves is the least classical energy at which the two states meet, with the carrier at its band's edge. Tunnelling or a crossing off the line can make a real activation energy far lower, and a repulsive centre's field adds to it. Marcus's is (released − λ)²/4λ, for the mean relaxation energy λ, where the two are within twofold. A capture is inverted if it releases more than the final charge's relaxation energy. Light's energies are vertical ones, between the level and that band's edge. They're given where they lie in the gap and both charges keep the carrier on the defect, and don't show that it glows. A width is at half height, for a Gaussian. It takes one vibration along the line for all those in the cell, and so is narrower than they would give wherever soft and stiff ones both take part. A cross-section is for direct capture by many phonons alone, into one final structure, and is the coefficient over √(3kT/m), with the density-of-states mass. It leaves out capture through excited or hydrogen-like states, other vibrations, Auger capture and light, so a real one can be far larger. The carrier is taken to be in its band, though many oxides trap holes by themselves. A host's atom between the sites, with an empty site beside it, has sometimes just swung aside by about 1 Å, with its bonds whole. A small v is a vacancy.", "notes_with_values_in_HSE06_unless_they_name_another_method": ["Some of these results are doubtful; see the notes after them."], "band_gap_eV": {"HSE06": 0.79, "DD-r²SCAN": 0.7, "HISS": 1.06, "r²SCAN": 0.45}, "level_above_valence_band_eV": {"HSE06": 0.59, "DD-r²SCAN": 0.48, "HISS": 0.82}, "distance_between_the_minima_u½Å": {"HSE06": 1.31, "DD-r²SCAN": 1.27, "HISS": 1.47}, "longest_move_of_an_atom_Å": {"HSE06": 0.07, "DD-r²SCAN": 0.06, "HISS": 0.08}, "states": [{"charge": 1, "net_spin_μB": 0, "structure_in_HSE06": "One S lies on a 4-fold site of Ge, with 3 Ge at 2.47 Å and 1 Ga at 2.57 Å. One Ga lies on a 4-fold site of Ge, with 3 Ge at 2.43 Å and 1 S at 2.57 Å. Those two atoms are 2.57 Å apart.", "relaxation_energy_eV": {"HSE06": 0.04, "DD-r²SCAN": 0.03, "HISS": 0.05}, "phonon_energy_meV": {"HSE06": 13, "DD-r²SCAN": 13, "HISS": 14}, "Huang_Rhys_factor": {"HSE06": 2.8, "DD-r²SCAN": 2.6, "HISS": 3.6}}, {"charge": 0, "net_spin_μB": 1, "structure_in_HSE06": "One S lies on a 4-fold site of Ge, with 3 Ge at 2.49 Å and 1 Ga at 2.51 Å. One Ga lies on a 4-fold site of Ge, with 3 Ge at 2.43 Å and 1 S at 2.51 Å. Those two atoms are 2.51 Å apart.", "relaxation_energy_eV": {"HSE06": 0.03, "DD-r²SCAN": 0.03, "HISS": 0.04}, "phonon_energy_meV": {"HSE06": 12, "DD-r²SCAN": 12, "HISS": 13}, "Huang_Rhys_factor": {"HSE06": 2.5, "DD-r²SCAN": 2.3, "HISS": 3.2}}], "electron_capture": {"reaction": "Ga_Ge–S_Ge(+1) + e⁻ → Ga_Ge–S_Ge(0)", "centre": "attractive", "energy_released_eV": {"HSE06": 0.21, "DD-r²SCAN": 0.22, "HISS": 0.24}, "barrier_rests_on_an_extended_curve_in": "HSE06, DD-r²SCAN and HISS", "barrier_on_the_curves_eV": {"HSE06": 0.32, "DD-r²SCAN": 0.43, "HISS": 0.3}, "Marcus's_barrier_eV": {"HSE06": 0.22, "DD-r²SCAN": 0.29, "HISS": 0.22}, "emitted_light_eV": {"HSE06": 0.18, "DD-r²SCAN": 0.19, "HISS": 0.2}, "its_width_at_0_K_eV": {"HSE06": 0.04, "DD-r²SCAN": 0.04, "HISS": 0.05}, "absorbed_light_that_frees_the_carrier_eV": {"HSE06": 0.24, "DD-r²SCAN": 0.26, "HISS": 0.29}, "no_cross_section": "No usable electron–phonon coupling was obtained."}, "hole_capture": {"reaction": "Ga_Ge–S_Ge(0) + h⁺ → Ga_Ge–S_Ge(+1)", "centre": "neutral", "energy_released_eV": {"HSE06": 0.59, "DD-r²SCAN": 0.48, "HISS": 0.82}, "barrier_on_the_curves_eV": {"HSE06": 1.41, "DD-r²SCAN": 0.94, "HISS": "over 2.5"}, "Marcus's_barrier_eV": {"HSE06": 2.24, "DD-r²SCAN": 1.6, "HISS": "over 2.5"}, "emitted_light_eV": {"HSE06": 0.55, "DD-r²SCAN": 0.45, "HISS": 0.77}, "its_width_at_0_K_eV": {"HSE06": 0.06, "DD-r²SCAN": 0.05, "HISS": 0.06}, "absorbed_light_that_frees_the_carrier_eV": {"HSE06": 0.62, "DD-r²SCAN": 0.51, "HISS": 0.86}, "doubts_on_the_cross_section": "In HSE06 the capture releases over three times its relaxation energy, where one vibration gives far too little, and other routes usually take over.", "direct_multiphonon_cross_section_at_300_K_cm²": {"HSE06": "under 1e-24", "DD-r²SCAN": "under 1e-24", "HISS": "under 1e-24"}, "in_HSE06": {"coupling_eV_per_u½Å": 0.0026, "coupling_taken_at": "Ga_Ge–S_Ge(0)", "Sommerfeld_factor_at_300_K": 1.0}}, "agreement_between_methods": {"the_level_lies": {"in the gap's upper half": "HSE06, DD-r²SCAN and HISS"}, "the_lower_barrier_on_the_curves_is": {"the electron's": "HSE06, DD-r²SCAN and HISS"}, "the_electron's_capture_is": {"inverted": "HSE06, DD-r²SCAN and HISS"}, "the_hole's_capture_is": {"inverted": "HSE06, DD-r²SCAN and HISS"}, "range_of_λ_among_the_hybrids_as_percent_of_its_mean": 36}, "atoms_in_HSE06": {"orbital_that_takes_the_carrier": "By Löwdin's projections at x = 0.5 and one k-point, which can make like atoms differ, it has 11% on Ge6 (mostly p), 11% on Ge4 (mostly p), 8% on S1 (mostly s) and 7% on Ge5 (mostly p), and 29% on the half of the atoms that is furthest from the defect.", "bonds_and_near_distances_that_change_most_Å_from_+1_to_0": ["S1–Ga1 2.570 → 2.514", "Ge5–S1 2.474 → 2.494", "Ge6–S1 2.474 → 2.494", "Ge4–S1 2.474 → 2.493", "Ge5–Ge8 2.469 → 2.451", "Ge7–Ge6 2.469 → 2.451"], "columns": "atom | place at x = 0, in Å from the defect's middle | move to x = 1, in Å | moments at x = 0 and 1, in μB", "nearest_atoms": ["S1 | -0.74 -0.74 0.74 | -0.01 -0.01 0.01 | 0.00 0.06", "Ga1 | 0.74 0.74 -0.74 | -0.04 -0.04 0.04 | 0.00 0.02", "Ge1 | 2.11 2.11 0.73 | -0.01 -0.01 0.00 | 0.00 0.00", "Ge2 | 2.11 -0.73 -2.11 | -0.01 0.00 0.01 | 0.00 0.00", "Ge3 | -0.73 2.11 -2.11 | 0.00 -0.01 0.01 | 0.00 0.00", "Ge4 | -2.15 -2.15 -0.73 | 0.00 0.00 -0.04 | 0.00 0.10", "Ge5 | 0.73 -2.15 2.15 | 0.04 0.00 0.00 | 0.00 0.10", "Ge6 | -2.15 0.73 2.15 | 0.00 0.04 0.00 | 0.00 0.10", "Ge7 | -3.52 2.13 0.65 | -0.01 0.01 0.01 | 0.00 0.02", "Ge8 | 2.13 -3.52 0.65 | 0.01 -0.01 0.01 | 0.00 0.02"]}, "curves_in_HSE06": {"columns": "x | Q in u½Å | the cell's energy in eV above its own minimum, of Ga_Ge–S_Ge(+1) | of Ga_Ge–S_Ge(0). Brackets mark a point that the curve leaves out, as one charge's electrons are changing their state there or before it, and a dash one that wasn't obtained.", "points": ["-8.60 | -11.30 | 2.597 | –", "-6.28 | -8.25 | 1.397 | (1.542)", "-4.07 | -5.35 | 0.595 | (0.734)", "-1.94 | -2.55 | 0.137 | (0.246)", "0.00 | 0.00 | 0.000 | 0.030", "0.25 | 0.33 | 0.002 | 0.017", "0.50 | 0.66 | 0.009 | 0.008", "0.75 | 0.99 | 0.021 | 0.002", "1.00 | 1.31 | 0.037 | 0.000", "3.12 | 4.10 | 0.375 | 0.156", "5.10 | 6.70 | 1.035 | 0.626", "6.98 | 9.17 | 2.011 | 1.424", "8.87 | 11.65 | 3.383 | 2.629"]}, "host_crystal": {"primitive_cell_Å": ["0.0000 2.8289 -2.8289", "-2.8285 -2.8288 0.0000", "0.0000 2.8289 2.8289"], "supercell_matrix": [[3, 6, 3], [3, 0, 3], [3, 0, -3]], "nearest_image_Å": 17, "means_over_directions_in_HSE06": {"optical_permittivity": 15.36, "static_permittivity": 15.4}, "masses_of_one_band_and_valley_in_HSE06": {"electron": {"density_of_states": 0.21, "harmonic_mean": 0.12}, "hole": {"density_of_states": 0.39, "harmonic_mean": 0.077}}}, "notes_on_the_results": {"notes_with_values_in_HSE06_unless_they_name_another_method": ["In HSE06 and DD-r²SCAN the carrier's orbital reaches across much of the cell, so its values may depend on the cell's size.", "In r²SCAN a carrier spread over the cell on relaxing, so there are no values."]}, "run_times": ["HSE06 relaxation and search for lower electronic states in our DFT code, 3 runs (216 atoms): 32 to 46 s each on one H100.", "HSE06 in our DFT code: both charges' relaxations, the points of both curves, and the searches for lower electronic states (216 atoms): 371 s on one H100.", "HSE06 relaxation of the perfect supercell, and band edges in the primitive cell, in our DFT code (216 atoms): 15 s on one H100.", "HSE06 electron–phonon couplings with the band edges in our DFT code (216 atoms): 196 s on one H100.", "DD-r²SCAN in our DFT code: both charges' relaxations, the points of both curves, and the searches for lower electronic states (216 atoms): 586 s on one H100.", "DD-r²SCAN relaxation of the perfect supercell, and band edges in the primitive cell, in our DFT code (216 atoms): 21 s on one H200.", "HISS in our DFT code: both charges' relaxations, the points of both curves, and the searches for lower electronic states (216 atoms): 401 s on one H100.", "HISS relaxation of the perfect supercell, and band edges in the primitive cell, in our DFT code (216 atoms): 36 s on one H200.", "r²SCAN in our DFT code: both charges' relaxations, the points of both curves, and the searches for lower electronic states (216 atoms): 3,908 s on 32 vCPUs (Intel Xeon 6975P-C).", "r²SCAN relaxation of the perfect supercell, and band edges in the primitive cell, in our DFT code (216 atoms): 46 s on 32 vCPUs (AMD EPYC)."]}